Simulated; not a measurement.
{"material": "amorphous Hf₇₉Ti₁₂Zr₉ oxide", "nominal_atomic_percent": {"Hf": 26.33, "O": 66.67, "Ti": 4.0, "Zr": 3.0}, "how_its_cells_were_made": "The learned potential PET-MAD-S 1.6 cooled 6 melts of about 100 atoms (starting temperature 3900 to 4500 K) at 87 to 270 K/ps, with its pressure corrected to DFT's, to 45% of their starting temperature, and then to 300 K in a few ps. VASP, in r²SCAN+rVV10 without spin, then relaxed each glass's atoms and volume at 0 K. Springs kept the hot anions from pairing. So fast a quench leaves more disorder than a real glass has, and the composition may really crystallise or unmix.", "cell": "Number 6 of 6. One cell's values scatter about the glass's.", "atoms_in_the_cell": {"Hf": 26, "O": 66, "Ti": 4, "Zr": 3}, "structure": {"method": "A learned potential's quench, last relaxed in r²SCAN+rVV10 by our DFT code.", "cubic_cell_side_angstrom": 10.616, "positions_angstrom": {"Hf": [[2.36, 8.97, 1.95], [6.99, 6.56, 2.93], [0.26, 0.81, 2.89], [9.11, 10.23, 10.37], [5.24, 3.51, 3.17], [3.65, 6.24, 3.87], [5.77, 10.46, 2.44], [5.83, 0.9, 9.53], [2.81, 0.86, 5.27], [6.42, 1.27, 5.78], [4.13, 3.32, 8.2], [9.7, 6.69, 6.83], [8.5, 2.9, 8.65], [8.71, 3.83, 4.81], [8.3, 8.9, 4.6], [10.48, 6.37, 3.13], [2.78, 1.52, 0.84], [1.13, 8.79, 5.04], [6.12, 6.04, 6.26], [6.24, 4.87, 10.58], [1.13, 8.25, 9.21], [9.78, 1.15, 5.89], [7.2, 9.33, 7.7], [3.18, 5.76, 0.57], [1.4, 0.68, 8.3], [6.1, 8.24, 0.06]], "O": [[10.25, 6.81, 8.81], [2.29, 7.68, 0.32], [10.35, 1.8, 7.8], [3.71, 8.03, 3.05], [7.73, 0.39, 8.77], [4.63, 1.41, 4.67], [4.02, 1.67, 9.82], [10.22, 6.06, 1.22], [9.34, 2.0, 3.97], [5.41, 4.52, 7.32], [8.11, 0.01, 6.17], [6.85, 2.68, 10.11], [7.25, 6.56, 0.76], [2.13, 5.62, 2.46], [1.45, 1.99, 9.86], [2.59, 9.69, 8.65], [6.06, 8.46, 2.01], [10.01, 7.45, 4.95], [6.87, 10.36, 4.08], [3.91, 10.51, 1.56], [2.6, 1.98, 7.13], [5.33, 9.52, 9.18], [8.08, 2.48, 6.65], [0.28, 4.47, 3.8], [5.55, 1.84, 7.66], [6.79, 10.55, 0.58], [0.57, 5.34, 6.66], [1.93, 6.8, 4.93], [8.59, 7.86, 2.86], [10.06, 10.13, 4.4], [5.66, 5.42, 4.25], [0.94, 0.11, 6.28], [8.2, 5.36, 6.28], [10.28, 3.97, 8.88], [2.56, 4.47, 7.53], [9.21, 0.49, 1.68], [5.62, 10.05, 6.66], [10.59, 10.0, 8.92], [9.28, 1.76, 10.18], [7.86, 4.91, 9.37], [4.09, 6.72, 6.03], [8.52, 8.28, 6.71], [3.56, 2.86, 2.09], [3.1, 9.46, 5.88], [7.88, 8.52, 9.65], [2.83, 7.14, 8.31], [1.97, 10.28, 3.74], [1.05, 2.52, 1.77], [6.82, 7.53, 4.76], [3.36, 4.15, 4.27], [6.79, 3.02, 4.56], [1.52, 2.04, 4.22], [0.87, 8.17, 2.98], [9.4, 3.63, 1.17], [4.94, 6.7, 10.33], [6.74, 4.13, 1.79], [6.16, 1.79, 2.25], [4.63, 5.45, 2.03], [1.64, 4.57, 0.02], [6.01, 7.58, 7.59], [1.34, 0.04, 1.25], [8.52, 5.37, 3.53], [10.19, 8.53, 0.19], [0.92, 7.93, 6.99], [4.34, 4.29, 9.98], [10.39, 3.21, 5.92]], "Ti": [[0.79, 3.61, 7.38], [0.3, 3.38, 0.11], [2.27, 6.27, 6.78], [1.85, 3.71, 3.25]], "Zr": [[4.14, 8.68, 7.43], [8.01, 2.26, 1.3], [9.12, 6.77, 10.47]]}}, "density": {"method": "The volume that VASP's r²SCAN+rVV10 gave after the learned potential's quench.", "known_error": "It was 4% from the measured density (root mean square) in 45 oxide glasses and dense films.", "g_per_cm3": 8.55}, "thermal_conductivity": {"method": "Calculated by the harmonic theory of Allen and Feldman, in r²SCAN+rVV10 without spin, by our plane-wave PAW DFT code. That relaxed the cell's atoms again at its volume, to 0.003 eV/Å, and found its force constants by perturbation theory, at 500 eV and Γ. They were interpolated to 4×4×4 wavevectors, with the long-ranged forces of the Born charges. A mode's diffusivity sums its couplings to the others by the heat flux, and we gave that sum's delta function a Gaussian's standard deviation of 1.1 meV, which is four spacings of the lower half of the modes. The modes have Bose–Einstein statistics, and the structure is frozen at every temperature. Anharmonicity, the long free paths of sound waves, any electrons' heat and a film's interfaces are left out.", "known_error": "It usually reads low, and it failed its check on films. For about 55 bulk oxide glasses at room temperature, it gave a median 0.8 of the measured value, and 0.65 to 1.1 for eight in ten. About a quarter of those were measured as diffusivities, which we multiplied by our own heat capacities. For 19 oxide and nitride films the median was 0.8 too, but that range was 0.5 to 1.6, and it predicted the changes between one laboratory's films no better than assuming none. In–Zn and In–Ga–Zn oxides read 0.45 to 0.75, and no oxide of Hf or Zr could be checked. Other temperatures are nearly unchecked, and the cold values can be much lower still, as Si₃N₄'s was at 100 K.", "at_300_k_w_per_m_k": 0.904, "along_x_y_and_z_at_300_k_w_per_m_k": [0.949, 0.958, 0.804], "by_temperature_w_per_m_k": {"100 K": 0.416, "150 K": 0.595, "200 K": 0.733, "250 K": 0.833, "300 K": 0.904, "400 K": 0.992, "500 K": 1.04, "600 K": 1.07}}, "dielectric_response": {"method": "Perturbation theory in r²SCAN+rVV10 by our DFT code, on a shifted 2×2×2 mesh, with the ions' part from the harmonic modes at Γ. One soft mode can dominate that part in a cell.", "known_error": "These weren't themselves checked against measurements. In 356 oxide cells both constants were a median 2% above those of a method in VASP, whose static constant erred by about 25% against measured oxides. That one was 1.6 to 1.8 times too high for five of nine films with much La or Zr, and only 0.4 to 0.6 of the four highest measured constants, those of Nb₂O₅, SrTa₂O₆, LaLuO₃ and a bismuth borate.", "electronic_dielectric_constant": 4.68, "static_dielectric_constant": 25.4, "mean_born_charges_e": {"Hf": 5.08, "O": -2.52, "Ti": 4.8, "Zr": 5.16}}, "notes_on_the_results": {"remarks": ["1 of the 6 melts showed Bragg peaks at first, and ended amorphous only when cooled again, faster."]}, "run_times": ["r²SCAN+rVV10 relaxation, perturbation theory with a field and Allen–Feldman sums in our DFT code (99 atoms): 701 s on 16 vCPUs (AMD EPYC)."]}